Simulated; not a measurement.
{"formula": "ThC", "space_group": "Fm-3m", "property": "relaxed structure and ground state", "method": {"name": "r²SCAN-L", "program": "VASP 6.6.1", "in_general": "The crystal is relaxed with density functional theory in VASP, a plane-wave PAW code, using r²SCAN-L, a meta-GGA functional that takes the density's Laplacian in place of the orbitals' kinetic energy, with spin. DFT starts from a learned potential's guess (PET-MAD or PET-OMat) where that lies near the starting structure, and from the starting structure too where the guess goes far. A few collinear magnetic orders are tried wherever a moment survives, and the relaxation keeps the starting symmetry unless such an order lowers it. All this is at 0 K, for perfectly ordered crystals, without zero-point energy, spin–orbit coupling, a Hubbard U or long-range dispersion forces. VASP gives the energies, forces and stresses, and our own optimiser moves the atoms and the cell, with the stress corrected for the finite cutoff. With moments it converges badly in VASP at these settings. In our tests on 16 small magnets a tenth of its runs failed, and only four crystals had a result after four or more hours on 16 CPUs. Four elements that it doesn't take here converged in it to energies that seem too low by over 0.1 eV per atom, and a compound could do the same.", "caveats": ["In our tests this functional took one or more elements, which it isn't run on, to energies that seem too low by over 0.1 eV per atom. A compound could do the same."]}, "notes": ["Thorium has no stable isotope, so this crystal is radioactive."], "values": {"volume_Å3_per_atom": 19.25, "density_g_per_cm3": 10.52, "formation_energy_eV_per_atom": -0.447, "band_gap_eV": 0.0, "magnetic_order": "none"}, "structure": {"cell": {"a": 5.36}, "sites": [["Th", "4a", 0, 0, 0], ["C", "4b", 0.5, 0.5, 0.5]], "relaxed_in": "r²SCAN-L", "starting_structure": "a calculated one from the Materials Project", "before_relaxation": {"space_group": "Fm-3m", "cell": {"a": 5.363}, "sites": [["Th", "4a", 0, 0, 0], ["C", "4b", 0.5, 0.5, 0.5]]}}, "notes_on_the_results": {"notes": ["Relaxed ThC: space group Fm-3m, 2 atoms in the primitive cell, 19.25 Å³ per atom, 10.52 g/cm³", "Neighbours: Th has 6 C at 2.68 Å and 12 Th at 3.79 Å [ThC₆ octahedron]. C has 6 Th at 2.68 Å.", "Formation energy: −0.447 eV per atom, from fcc Th (space group Fm-3m) and graphite (space group P6_3/mmc).", "Magnetism: no moments. No lower state came from starting with parallel spins.", "Band gap (r²SCAN-L): none, so it is a metal. The density of states at the Fermi level, averaged over about 0.1 eV, is 0.42 per eV per atom."]}, "run_times": {"this_calculation": ["VASP, r²SCAN-L single point, 3 runs (2 atoms, light settings): from 29 s (1,024 k-points) to 98 s (1,024 k-points, spin-polarised) on 4 vCPUs, summing to 3.0 min.", "The learned potential PET-OMat, finite-difference Hessian to precondition DFT's relaxation, 2 runs (2 atoms): 9 to 11 s each on 4 vCPUs (AMD EPYC).", "VASP, r²SCAN-L relaxation, 2 runs (2 atoms, 3 steps): 2.2 min (11×11×11 k-mesh) and 5.2 min (14×14×14 k-mesh) on 4 vCPUs.", "VASP, r²SCAN-L single point with band energies (2 atoms, 11×11×11 k-mesh, bands at 108 k-points): 55 s on 4 vCPUs (Intel Xeon).", "Together these used 47 vCPU-minutes."]}}